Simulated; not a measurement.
{"formula": "BaMnSiSe4", "space_group": "P2_1/m", "property": "effective masses", "method": {"name": "r²SCAN+rVV10 without spin–orbit coupling or phonons, as the bare bands' conductivity masses, averaged over each edge's carriers at 300 K", "program": "The DFT code and BoltzTraP2 26.3.1", "known_error": "We have no test on magnets, whose masses depend strongly on the functional."}, "notes": ["A carrier's mass is the harmonic mean over directions.", "The distance to the next band is the least at one k-point, among the states within 0.1 eV of the edge.", "The moments are held in their order, which a real crystal may have lost at 300 K. Another order, even of nearly the same energy, can halve or double a heavy mass.", "The remaining notes are on the crystal's structure and ground state.", "Without a U, the gap in r²SCAN+rVV10 of a compound with moments on an open d shell can be several times too narrow.", "r²SCAN+rVV10 can choose the wrong magnetic order, or give one to a crystal that really has none."], "values": {"electron_mass_mₑ": 1.0, "electron_masses_by_direction_mₑ": {"at 7° from [101]": 0.69, "along b": 0.86, "at 12° from [10−1]": 3.1}, "electron_density_of_states_mass_mₑ": 1.1, "effective_density_of_conduction_states_at_300_K_per_cm3": 3e+19, "distance_to_the_next_conduction_band_of_its_spin_eV": 0.24, "hole_mass_mₑ": 1.0, "hole_masses_by_direction_mₑ": {"along b": 0.39, "at 6° from the normal to the bc plane": 4.4, "at 6° from c": 6.1}, "hole_density_of_states_mass_mₑ": 1.6, "effective_density_of_valence_states_at_300_K_per_cm3": 5.2e+19, "distance_to_the_next_valence_band_of_its_spin_eV": 0.08}, "structure": {"cell": {"a": 6.25, "b": 7.084, "c": 8.663, "beta": 105.61}, "sites": [["Ba", "2e", 0.2371, 0.25, 0.0638], ["Mn", "2e", 0.1671, 0.25, 0.5134], ["Si", "2e", 0.7814, 0.25, 0.6826], ["Se", "2e", 0.5327, 0.25, 0.4423], ["Se", "2e", 0.6613, 0.25, 0.9049], ["Se", "4f", 0.034, 0.0071, 0.7115]], "relaxed_in": "r²SCAN+rVV10", "starting_structure": "a calculated one from the Alexandria database"}, "ground_state": {"method": "r²SCAN+rVV10", "program": "dft", "energy_above_hull_meV_per_atom": 69, "magnetic_order": "antiferromagnetic"}, "notes_on_the_results": {"notes": ["The magnetic cell is twice as large as the crystal's primitive cell. That folds the bands, so the next band can be the same one, brought from another wavevector."]}, "run_times": {"this_property": ["r²SCAN+rVV10 single point with band energies, 6 runs (28 atoms, 60 k-points, spin-polarised): from 59 s (bands at 42 k-points) to 5.6 min (bands at 320 k-points) on 16 vCPUs (AMD EPYC), summing to 24 min.", "BoltzTraP2, band interpolation and Boltzmann transport (28 atoms, 14 bands, 831 irreducible k-points): 33 s on 4 vCPUs (AMD EPYC).", "Together these used 6.4 vCPU-hours."]}}